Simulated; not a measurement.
{"formula": "ZrMo2", "space_group": "Fd-3m", "property": "the elastic constants, and the bulk, shear and Young's moduli", "method": {"name": "small strains, starting from the crystal as relaxed in vdW-DF-cx", "program": "VASP 6.6.1", "run_in": "vdW-DF-cx", "as_run": ["VASP strained the relaxed crystal, in vdW-DF-cx."], "in_general": "The cell is strained slightly along each independent direction, its atoms are relaxed, and the elastic constants are read from the stresses, in the ground state's own method and magnetic order. The moduli are Hill's means for a dense polycrystal at 0 K. They say how a perfect crystal gives at first, and nothing of when it yields or breaks. Our DFT code, VASP or ABINIT gives the forces and stresses, and our own scripts fit the constants to them. Outside our DFT code they also relax the atoms, and they correct VASP's stress for its cutoff."}, "notes": ["VASP strained the relaxed crystal, in vdW-DF-cx."], "structure": {"origin_choice": 2, "cell": {"a": 7.541}, "sites": [["Zr", "8a", 0.125, 0.125, 0.125], ["Mo", "16d", 0.5, 0.5, 0.5]], "relaxed_in": "vdW-DF-cx", "starting_structure": "a measured one from the Crystallography Open Database"}, "values": {"bulk_modulus_in_GPa": 202, "shear_modulus_in_GPa": 60, "Young's_modulus_in_GPa": 163}, "notes_on_the_results": {"notes": ["Elastic constants in GPa (atoms relaxed under strains of about 2%): C₁₁ = 271, C₁₂ = 168, C₄₄ = 66.1.", "A polycrystal, by Hill's mean: bulk modulus 202 GPa, shear modulus 59.8 GPa, Young's modulus 163 GPa, Poisson's ratio 0.37."]}, "run_times": {"this_calculation": ["The learned potential PET-OMat, finite-difference Hessian to precondition DFT's relaxation, 2 runs (6 atoms): 8 s each on 4 vCPUs (AMD EPYC).", "VASP, vdW-DF-cx relaxation in a fixed cell for the elastic constants, 2 runs (6 atoms, 13×13×13 k-mesh): 6.9 min (3 steps) and 14 min (4 steps) on 16 vCPUs (AMD EPYC).", "Together these used 5.6 vCPU-hours."]}}